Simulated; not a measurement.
{"formula": "Na2SiAs2", "space_group": "Ibam", "property": "spin–orbit splittings at the band edges", "method": {"name": "r²SCAN with spin–orbit coupling", "program": "dft", "known_error": "In our tests on 11 semiconductors with no atom heavier than tellurium, r²SCAN's split-off energies were typically 5% under the measured ones (in Carrier and Wei, arXiv:cond-mat/0403409), while its gaps are usually too narrow, and its spin splittings have had only one test against measurement (Sakano et al., arXiv:1205.3005)."}, "notes": ["The bands, and so the gap, were made self-consistent with spin–orbit coupling, with no atom moved.", "The crystal has an inversion, which with time reversal keeps every level twofold, so no band's spins are split.", "Coordinates of k are in the reciprocal axes of the conventional cell."], "values": {"r²SCAN_gap_without_the_coupling_eV": 0.95, "r²SCAN_gap_with_the_coupling_eV": 0.95, "valence_top_at": "near k = (0.56, 0, 0)", "conduction_bottom_at": "near k = (0, 1, 0.22)", "valence_spin_splitting_meV": 0, "valence_spin_splitting_coefficient_α_eV_Å": 0, "conduction_spin_splitting_meV": 0, "conduction_spin_splitting_coefficient_α_eV_Å": 0}, "structure": {"cell": {"a": 6.464, "b": 11.812, "c": 6.253}, "sites": [["Na", "8j", 0.1551, 0.3598, 0], ["Si", "4a", 0, 0, 0.25], ["As", "8j", 0.1894, 0.1094, 0]], "relaxed_in": "r²SCAN", "starting_structure": "a calculated one, made by putting other elements into a structure from the Materials Project or the Crystallography Open Database and relaxing it with the learned potential PET-OMat"}, "ground_state": {"method": "r²SCAN", "program": "dft", "energy_above_hull_meV_per_atom": 0, "magnetic_order": "none"}, "notes_on_the_results": {"notes": ["Without the coupling, neither edge is a threefold level that lies clear of the other bands, so no split-off energy is given.", "The remaining notes are on the crystal's structure and ground state.", "At its size, the gap in r²SCAN is typically 20 to 40% too narrow, by our tests, and can be under half the real one."]}, "run_times": {"this_property": ["r²SCAN+SOC single point with band energies (10 atoms, 72 k-points, with a search for the band edges over many further k-points): 8 s on 16 vCPUs (AMD EPYC)."]}}